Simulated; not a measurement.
{"formula": "CeTiO3Br", "space_group": "C2/m", "property": "magnetic ordering temperature, exchange couplings and magnons", "method": {"name": "r²SCAN+U (U = 1 eV on Ce and 1.4 eV on Ti) fit to collinear orders' energies, with a classical Monte Carlo", "program": "The DFT code and UppASD 6.0.2", "known_error": "Our tests had too few crystals with such spins to give its error."}, "notes": ["These values belong to the calculated collinear order, which may well not be the real one, and another order would have others.", "The couplings are from the energies of collinear orders, with the relaxed crystal held. 16 runs were made, in cells of up to 24 atoms. The k-meshes have 48 to 108 points.", "The Curie–Weiss temperature is much rougher than an ordering temperature, and can have the wrong sign where couplings compete.", "With the same couplings, quantum spins S would have mean-field and Curie–Weiss temperatures (S + 1)/S times as large as these classical ones.", "With a U the couplings and magnons may still be too strong. Classical spins order too low, which can hide that in the temperature.", "The remaining notes are on the crystal's structure and ground state.", "In our tests on UO₂, CeO₂ and CeF₃, the gap in r²SCAN+U was about 1 to 3 eV too narrow (against the measured gaps in Chen and Kaltsoyannis, J. Phys. Chem. C 126, 11426, 2022; Lukens et al., Chemical Science, 2023; and Itoh et al., Journal of Luminescence, 2009).", "r²SCAN+U can choose the wrong magnetic order, or give one to a crystal that really has none."], "caution": "Some of these results are doubtful; see the notes after them.", "values": {"curie_temperature_K": null}, "structure": {"cell": {"a": 9.847, "b": 4.016, "c": 10.891, "beta": 105.89}, "sites": [["Ce", "4i", 0.2222, 0, 0.2224], ["Ti", "4i", 0.3766, 0, 0.5579], ["O", "4i", 0.1695, 0, 0.4452], ["O", "4i", 0.344, 0, 0.7193], ["O", "4i", 0.4263, 0, 0.3884], ["Br", "4i", 0.1091, 0, 0.8997]], "relaxed_in": "r²SCAN+U (U = 1 eV on Ce and 1.4 eV on Ti)", "starting_structure": "a calculated one, made by putting other elements into a structure from the Materials Project or the Crystallography Open Database and relaxing it with the learned potential PET-OMat"}, "ground_state": {"method": "r²SCAN+U", "program": "dft", "energy_above_hull_meV_per_atom": 15, "magnetic_order": "ferromagnetic", "kind_of_order_is_decided_in_this_method": false}, "notes_on_the_results": {"notes": ["Because of the f moments of Ce, none of the figures below is given as a value.", "They are fitted to E = −Σ J e·e over pairs of unit vectors, so a positive J favours parallel spins. There are 7 couplings, out to 7.0 Å, which take in those of longer bonds. The fit misses the energies by 0.00 meV per spin, where those energies span 0.53 meV per spin. The spins are Ce 1.0 μB, by the orders' net moments. Spin–orbit coupling is left out, and the functional describes the f moments of Ce badly, so what follows may be far from the truth.", "The chief couplings in meV, each with the first atom's number of such neighbours: Ce–Ce +0.21 (2 at 4.02 Å), +0.03 (4 at 5.32 Å), +0.03 (2 at 5.41 Å), −0.01 (1 at 5.57 Å), −0.01 (2 at 6.25 Å), 0.00 (2 at 6.87 Å), −0.01 (1 at 6.96 Å).", "All of one atom's couplings add up to: Ce +0.56 meV.", "Cooled in UppASD, the model ends in another collinear order, 0.03 meV per spin below this order. That gain is 8.4% of the cooled state's energy. In that state the Ce–Ce pairs at 6.25 Å that are parallel in this order have a mean cosine of −1.00, and the Ce–Ce pairs at 6.96 Å that are parallel in this order have a mean cosine of −1.00.", "In a classical Monte Carlo (UppASD) the cooled state orders at 1.5 K, against 2.4 K in mean field. That state isn't the collinear order that was calculated. The Curie–Weiss temperature is +2.2 K for these classical spins.", "The remaining notes are on the crystal's structure and ground state.", "The magnetic order is undecided, since the lowest states are too close to rank with confidence."]}, "run_times": {"this_property": ["r²SCAN+U single point, 2 runs (12 atoms, 108 k-points, spin-polarised): 2.8 to 4.5 min each on 4 vCPUs (Intel Xeon).", "r²SCAN+U single point, 14 runs (24 atoms, spin-polarised): from 54 s (48 k-points) to 2.5 min (60 k-points) on 16 vCPUs, summing to 23 min.", "UppASD, classical Heisenberg Monte Carlo temperature scan with the model's ground state (2 spins and 14 couplings per cell, supercells of some thousands of spins): 39 s on 16 vCPUs (AMD EPYC).", "Together these used 6.9 vCPU-hours."]}}